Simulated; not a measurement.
{"formula": "ScGa(BO3)2", "space_group": "R-3", "property": "elastic stiffness", "method": {"name": "r²SCAN, from the stresses under strains of about 1% with the atoms relaxed, at 0 K", "program": "dft", "known_error": "In our tests of r²SCAN on semiconductors and insulators without moments, the bulk modulus was typically 6% from the measured one (167 crystals), and the shear modulus 4%, mostly too high (57)."}, "notes": ["The constants are the independent ones, in Voigt's notation, with x along a and y in the plane of a and b.", "The first three moduli are a polycrystal's, as Hill's means of Reuss's and Voigt's bounds, and they give the sound speeds and the Debye temperature. The hydrostatic bulk modulus is a single crystal's, in the limit of zero pressure. The minimum conductivity is Cahill's estimate of what vibrations alone would carry in the same solid fully disordered, at high temperature, and isn't the crystal's.", "An elastically stable crystal can still have unstable vibrations.", "The remaining notes are on the crystal's structure and ground state.", "The gap in r²SCAN is typically 20 to 30% too narrow, by our tests."], "structure": {"cell": {"a": 4.659, "c": 14.808}, "sites": [["Sc", "3a", 0, 0, 0], ["Ga", "3b", 0, 0, 0.5], ["B", "6c", 0, 0, 0.2442], ["O", "18f", 0.0129, 0.3018, 0.2461]], "relaxed_in": "r²SCAN", "starting_structure": "a calculated one, made by putting other elements into a structure from the Materials Project or the Crystallography Open Database and relaxing it with the learned potential PET-OMat"}, "values": {"bulk_modulus_GPa": 194, "shear_modulus_GPa": 100, "young_modulus_GPa": 257, "poisson_ratio": 0.28, "elastically_stable": true, "elastic_constants_GPa": {"C11": 401, "C12": 147, "C13": 114, "C33": 252, "C44": 88.6, "C14": 24.2, "C15": -19.9}, "density_g_per_cm3": 4.16, "hydrostatic_bulk_modulus_GPa": 188, "bulk_modulus_bounds_GPa": [188, 201], "shear_modulus_bounds_GPa": [94.8, 106], "universal_anisotropy_index": 0.66, "bulk_over_shear_modulus": 1.94, "young_moduli_along_x_y_z_GPa": [305, 305, 205], "linear_compressibilities_along_x_y_z_per_TPa": [1.23, 1.23, 2.85], "longitudinal_sound_speed_km_per_s": 8.89, "transverse_sound_speed_km_per_s": 4.91, "mean_sound_speed_km_per_s": 5.48, "debye_temperature_K": 776, "minimum_lattice_thermal_conductivity_W_per_m_K": 2.4}, "ground_state": {"method": "r²SCAN", "program": "dft", "energy_above_hull_meV_per_atom": 0, "magnetic_order": "none"}, "run_times": {"this_property": ["r²SCAN relaxation in a fixed cell for the elastic constants, 4 runs (10 atoms, 200 k-points, 4 steps): 15 to 26 s each on 4 vCPUs, summing to 85 s."]}}